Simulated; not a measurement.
{"formula": "BaPrAgSe2S", "space_group": "Cmcm", "property": "band gap", "method": {"name": "HSE06, without phonons or spin–orbit coupling", "program": "our DFT code", "known_error": "In our tests on 80 compounds of Cu or Ag, HSE06 missed the measured gap by 0.35 eV on average, and was usually too narrow."}, "notes": ["HSE06's band edges were sought on its k-mesh, at points where the ground state's bands lie at or near their edges, and where its own levels pointed to a narrower gap. So a place that symmetry doesn't fix is usually taken from those bands, and is only rough.", "Real 4f levels can lie within the gap, and absorb light below it.", "Coordinates of k are in the reciprocal axes of the conventional cell.", "The remaining notes are on the crystal's structure and ground state.", "Pr is calculated as trivalent, with its 4f electrons held in the core, so their moment and levels are left out. Its PAW file is pslibrary's, regenerated with an added f projector that was set by agreement with VASP."], "structure": {"cell": {"a": 4.303, "b": 14.037, "c": 10.718}, "sites": [["Ag", "4c", 0, 0.473, 0.25], ["Ba", "4c", 0, 0.7401, 0.25], ["Pr", "4a", 0, 0, 0], ["Se", "8f", 0, 0.3571, 0.057], ["S", "4c", 0, 0.076, 0.25]], "relaxed_in": "r²SCAN+rVV10", "starting_structure": "a calculated one from the Open Quantum Materials Database"}, "values": {"band_gap_eV": 2.07, "gap_type": "indirect", "valence_top_at": "Γ", "conduction_bottom_at": "zone-boundary point k = (0, 1, 0)", "least_direct_gap_eV": 2.49, "least_direct_gap_at": "near k = (0, 0.67, 0)"}, "ground_state": {"method": "r²SCAN+rVV10", "program": "our DFT code", "energy_above_hull_meV_per_atom": 0, "band_gap_eV": 1.59, "magnetic_order_without_4f_moments": "none"}, "run_times": {"this_property": ["Our DFT code, HSE06 single point with band energies (12 atoms, 48 k-points, bands at 2 k-points): 74 s on 16 vCPUs (AMD EPYC)."]}}